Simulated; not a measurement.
{"formula": "C4H17MnN3O10S", "space_group": "P-1", "property": "orbital make-up of the electronic states", "method": {"name": "r²SCAN+U+rVV10 (U = 1.7 eV on Mn), with Löwdin's projections of the states", "program": "our DFT code", "known_error": "In our tests on eleven compounds of Cr to Ni, VASP's U, which acts on other orbitals than our DFT code's, gave the d states 1 to 9 points more of the valence edge, in one made the lowest empty state another band's, and moved the d states' centre up by up to 0.4 eV and the anion's p down by up to 0.6 in the five where those were compared, while another choice of orbitals often changes a share by 10 to 60% of itself."}, "notes": ["Our DFT code projects the states on free atoms' orbitals, made orthogonal by Löwdin's method, and our own script averages over energy, so counts and shares are approximate.", "A shell's centre is the mean energy of the middle 80% of its filled states, over all its element's atoms, and its marks are the means around their 10% and 90% points. Its count includes its share of the bonds, so a formally empty shell has one too.", "What a shell has below the lowest energy that is counted, as in the 2s bands of N, O and F, is left out, so its count can be short.", "Energies are from the valence-band top, and states are counted down to −12 eV. A shell may have gaps between its marks, so its centre is a mean and needn't be a level. Weight in a distant band can pull a mark far out, and the centre too.", "The U lowers the filled states of the shell that it acts on and raises the empty ones, so these figures depend on its size.", "The shares of the highest filled and the lowest empty state are means over any states that are degenerate with them. Those within 0.3 eV can differ, since a flatter band nearby can outweigh that state.", "The rest of the states lies in shells that aren't named, such as most elements' outer s, or in no orbital, as between the atoms. Most metals' empty p shells aren't projected on, so their neighbours' counts and shares take in part of that weight.", "The remaining notes are on the crystal's structure and ground state.", "In our tests on oxides of divalent Mn or Ni, the gap in r²SCAN with a U was mostly too narrow, by up to 1.8 eV.", "r²SCAN+U+rVV10 can choose the wrong magnetic order, or give one to a crystal that really has none."], "caution": "The crystal's structure or ground state is in some doubt; see the notes after the results.", "values": {"filled_shells": {"N 2p": {"electrons_per_atom": 3.5, "centre_eV": -5.01, "lower_mark_eV": -9.1, "upper_mark_eV": -1.2}, "H 1s": {"electrons_per_atom": 0.4, "centre_eV": -7.92, "lower_mark_eV": -9.4, "upper_mark_eV": -5.0}, "Mn 3d": {"electrons_per_atom": 5.2, "centre_eV": -2.14, "lower_mark_eV": -5.1, "upper_mark_eV": -0.4}, "C 2p": {"electrons_per_atom": 2.4, "centre_eV": -5.77, "lower_mark_eV": -9.1, "upper_mark_eV": -1.4}, "O 2p": {"electrons_per_atom": 5.0, "centre_eV": -4.95, "lower_mark_eV": -8.9, "upper_mark_eV": -2.2}, "S 3p": {"electrons_per_atom": 1.2, "centre_eV": -7.56, "lower_mark_eV": -9.2, "upper_mark_eV": -5.4}}, "shares_within_0.3_eV_of_the_valence_band_top_percent": {"Mn 3d": 53, "N 2p": 21, "O 2p": 9, "C 2p": 4, "H 1s": 3, "the rest": 10}, "shares_within_0.3_eV_of_the_conduction_band_bottom_percent": {"N 2p": 49, "C 2p": 45, "Mn 3d": 1, "the rest": 5}, "shares_of_the_highest_filled_state_percent": {"Mn 3d": 50, "N 2p": 22, "O 2p": 11, "C 2p": 5, "H 1s": 3, "the rest": 10}, "shares_of_the_lowest_empty_state_percent": {"N 2p": 48, "C 2p": 43, "Mn 3d": 3, "the rest": 4}, "other_spins_edge_below_the_valence_band_top_eV": 0.57, "other_spins_edge_above_the_conduction_band_bottom_eV": 0.02, "top_and_bottom_have_opposite_spins": true}, "structure": {"cell": {"a": 6.518, "b": 8.409, "c": 12.877, "alpha": 76.02, "beta": 78.75, "gamma": 79.81}, "sites": [["N", "2i", 0.1655, 0.2346, 0.5011], ["N", "2i", 0.2181, 0.8446, 0.6931], ["N", "2i", 0.289, 0.9, 0.5054], ["H", "2i", 0.0741, 0.3286, 0.9266], ["H", "2i", 0.095, 0.5422, 0.27], ["H", "2i", 0.1008, 0.1706, 0.6679], ["H", "2i", 0.1621, 0.6676, 0.0855], ["H", "2i", 0.1526, 0.4747, 0.6908], ["H", "2i", 0.1772, 0.8862, 0.7627], ["H", "2i", 0.2186, 0.1141, 0.1271], ["H", "2i", 0.2492, 0.9213, 0.162], ["H", "2i", 0.2432, 0.2707, 0.3331], ["H", "2i", 0.2856, 0.7256, 0.6954], ["H", "2i", 0.3091, 0.7009, 0.4839], ["H", "2i", 0.3489, 0.9664, 0.3387], ["H", "2i", 0.3723, 0.0766, 0.855], ["H", "2i", 0.3646, 0.3227, 0.019], ["H", "2i", 0.3757, 0.3572, 0.1307], ["H", "2i", 0.4164, 0.5623, 0.4159], ["H", "2i", 0.4041, 0.8839, 0.899], ["Mn", "1a", 0, 0, 0], ["Mn", "1g", 0, 0.5, 0.5], ["C", "2i", 0.1595, 0.1253, 0.5941], ["C", "2i", 0.2241, 0.9542, 0.5982], ["C", "2i", 0.2371, 0.1801, 0.4087], ["C", "2i", 0.2959, 0.0132, 0.4125], ["O", "2i", 0.0233, 0.4559, 0.6704], ["O", "2i", 0.0479, 0.7323, 0.048], ["O", "2i", 0.1475, 0.0165, 0.1362], ["O", "2i", 0.2949, 0.5938, 0.4679], ["O", "2i", 0.2955, 0.9819, 0.8884], ["O", "2i", 0.3068, 0.4129, 0.8948], ["O", "2i", 0.3325, 0.5402, 0.1773], ["O", "2i", 0.3848, 0.2664, 0.0936], ["O", "2i", 0.4114, 0.4986, 0.7017], ["O", "2i", 0.4594, 0.7772, 0.2061], ["S", "2i", 0.4802, 0.3974, 0.8032]], "relaxed_in": "r²SCAN+U+rVV10 (U = 1.7 eV on Mn)", "starting_structure": "a measured one from the Crystallography Open Database"}, "ground_state": {"method": "r²SCAN+U+rVV10", "program": "our DFT code", "energy_above_hull_meV_per_atom": 101, "magnetic_order": "ferromagnetic", "kind_of_order_is_decided_in_this_method": false}, "notes_on_the_results": {"notes": ["The remaining notes are on the crystal's structure and ground state.", "The magnetic order is undecided, since the lowest states are too close to rank with confidence."]}, "run_times": {"this_property": ["Our DFT code, r²SCAN+U+rVV10 single point with density of states (72 atoms, 36 k-points, 315-point k-mesh for the density of states, spin-polarised): 12 min on 16 vCPUs (Intel Xeon)."]}}